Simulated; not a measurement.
{"formula": "TiMo(PO4)3", "space_group": "R3c", "property": "effective masses", "method": {"name": "r²SCAN+U without spin–orbit coupling or phonons, as the bare bands' conductivity masses, averaged over each edge's carriers at 300 K", "program": "The DFT code and BoltzTraP2 26.3.1"}, "notes": ["A carrier's mass is the harmonic mean over directions.", "The distance to the next band is the least at one k-point, among the states within 0.1 eV of the edge.", "The moments are held in their order, which a real crystal may have lost at 300 K. Another order, even of nearly the same energy, can halve or double a heavy mass.", "Values are capped at 50 mₑ. A heavier mass is only rough, and the interpolation's noise can make it far too light.", "These masses can depend strongly on the U, and with the same U two codes differed by a quarter in one of our tests. Real carriers in such a crystal may hop as small polarons, which are left out.", "The remaining notes are on the crystal's structure and ground state.", "The gap in r²SCAN+U may be too narrow, but a U on Mo or W can also open a gap in a crystal that is really a metal.", "r²SCAN+U can choose the wrong magnetic order, or give one to a crystal that really has none.", "A U can give moments to a compound with one d electron that really has none, as it does the metal SrVO₃, and VO₂, whose ions really pair."], "caution": "Some of these results are doubtful; see the notes after them.", "values": {"electron_mass_mₑ": 7.3, "electron_masses_by_direction_mₑ": {"in the ab plane": 8.8, "along c": 5.4}, "electron_density_of_states_mass_mₑ": 9.7, "effective_density_of_conduction_states_at_300_K_per_cm3": 7.6e+20, "conduction_bottom_at": "Γ", "distance_to_the_next_conduction_band_of_its_spin_eV": 0.0, "hole_mass_mₑ": "over 50", "hole_masses_by_direction_mₑ": {"in the ab plane": "over 50", "along c": 36}, "hole_density_of_states_mass_mₑ": 14, "effective_density_of_valence_states_at_300_K_per_cm3": 1.3e+21, "valence_top_at": "Γ", "distance_to_the_next_valence_band_of_its_spin_eV": 0.94}, "structure": {"cell": {"a": 8.633, "c": 21.44}, "sites": [["Ti", "6a", 0, 0, -0.0004], ["Mo", "6a", 0, 0, 0.2201], ["P", "18b", 0.0029, 0.2859, 0.1096], ["O", "18b", 0.0205, 0.1927, 0.0527], ["O", "18b", 0.0283, 0.1961, 0.772], ["O", "18b", 0.1573, 0.468, 0.8361], ["O", "18b", 0.1657, 0.4708, 0.1157]], "relaxed_in": "r²SCAN+U (U = 1.4 eV on Ti and 2.7 eV on Mo)", "starting_structure": "a calculated one from the Materials Project"}, "ground_state": {"method": "r²SCAN+U", "program": "dft", "energy_above_hull_meV_per_atom": 19, "magnetic_order": "antiferromagnetic", "kind_of_order_is_decided_in_this_method": false}, "notes_on_the_results": {"notes": ["Two bands of one spin meet at the conduction bottom.", "Holes, whose edge lies at Γ: 110 mₑ in the ab plane and 36.0 along c, with a harmonic mean of 64. Their density-of-states mass, with all bands and valleys, is 14.2 mₑ. At the edge's own wavevector, the next band of its spin lies 0.94 eV lower. Among the states within 0.1 eV of the edge, that vertical distance is no smaller.", "The remaining notes are on the crystal's structure and ground state.", "The magnetic order is undecided, since the lowest states are too close to rank with confidence.", "The gap depends on the order: in r²SCAN+U and on the same k-points, another state, with a net moment of 1.0 μB per formula unit, has a gap that is 0.32 eV narrower."], "on_the_method": {"known_error": "We have no test on magnets or on bands as narrow as its electrons' and holes', whose masses depend strongly on the functional and the U, and whose real carriers often hop as small polarons."}}, "run_times": {"this_property": ["r²SCAN+U single point with band energies, 6 runs (34 atoms, 108 k-points, spin-polarised): from 40 s (bands at 3 k-points) to 7.6 min (bands at 320 k-points) on 16 vCPUs, summing to 17 min.", "BoltzTraP2, band interpolation and Boltzmann transport (34 atoms, 6 bands, 169 irreducible k-points): 3 s on 4 vCPUs (Intel Xeon).", "Together these used 4.6 vCPU-hours."]}}